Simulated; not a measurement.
{"subject": "A step of wet etching: the Ge–Si bond of Ge(SiH₃)₂(OH)–SiH₃, attacked in water by H₂SO₅, as an oxidant, with 3 further water molecules", "context": "The cluster is a free molecule that stands for one site of SiGe, with no lattice to hold it. The etchant is met in sulfuric acid with H₂O₂. Clusters and etchants are crossed systematically, so this needn't be a workable etch, and one step's rate isn't a film's etch rate.", "cluster_smiles": "[OH][Ge:1]([SiH3])([SiH3])[SiH3:2]", "etchant_smiles": "[OH:3][O:4]S(O)(=O)=O", "numbered_atoms": "1 is the centre, 2 leaves it, and 3 or an atom like it attacks, and parts from 4. Protons on N, O, S and halogens are free to move, so the names are of the starting forms.", "total_charge": 0, "method": {"search": "A learned potential (OrbMol-v2), with a correction for the solvent that we fitted to DFT, searched at random for the complexes, intermediates and saddles, with protons passing directly or by way of the other molecules. It kept only paths on which the named etchant breaks the named bond, though a water may bind the centre too, and which leave the cluster's other bonds whole. So an attack by another of the molecules, on another bond or on a capping group may be faster. Most of that search ran on a quicker network that we taught to copy the potential, which then refined the lowest. All structures are closed shells, so no path by way of radicals, or of the solid's own electrons and holes, was searched.", "structures_and_vibrations": "B3LYP-D4 in PySCF, in a C-PCM continuum of water with SMD's radii (but at least 2 Å for metals), then converged the lowest candidates, followed each saddle downhill to both its ends by relaxations in short steps, and gave the vibrations, by differences of its forces. Its basis is def2-SVP on H to F, and def2-TZVP on heavier atoms without the main groups' f functions, with diffuse functions on N, chalcogens and halogens. Every structure, vibration and energy here is from DFT or beyond. ", "energies": "Final energies are single points by PySCF, in the def2-TZVPD basis with density fitting, in SMD's continuum of water at 25 °C, with SMD18's radii for Br and I and at least 2 Å for each metal. Elements past Kr have def2's scalar-relativistic core potentials, and there is no other relativity, no spin–orbit coupling and no counterpoise correction. The second continuum is C-PCM, with 1.2 times the van der Waals radii (1.32 Å for H, and at least 2.4 Å for metals) and no surface tensions. The values in a vacuum are on the same structures. There most ions with two or more negative charges don't bind their last electrons, which only the basis holds in. CCSD(T) is a composite estimate of its basis limit in a vacuum, with ωB97M-V's solvation energy added: Hartree–Fock in quadruple zeta, MP2's correlation extrapolated from triple and quadruple zeta (both by PySCF), and Psi4's DLPNO-CCSD(T) less its local MP2 in triple zeta, with its normal cut-offs, but for a tight one on pairs and looser ones on triples. The bases are jun-cc-pV(n+d)Z for H, B to F and Al to Cl, cc-pwCVnZ for the d block, and aug-cc-pwCVnZ less its highest diffuse shell for the heavier p block, with core potentials from Cu on. The d block's outer cores and the heavier p block's d shells are correlated, and other cores are frozen. On 14 small reactions of ours, the local approximation was 0.014 eV (0.6% of their mean size) from canonical CCSD(T) on average, and at most 0.04 eV (3%), and bound every complex a little too weakly.", "charges_and_bond_orders": "Charges, Wiberg's bond orders (both in intrinsic atomic orbitals) and frontier levels are ωB97M-V's in SMD. Atoms are numbered by their lines in that point's own structure, and angles are in degrees.", "free_energies": "A free energy adds to each method's energy the zero-point and thermal terms of a rigid rotor and harmonic oscillator, with Grimme's free-rotor entropy for soft modes, at 1 mol/L. Each state is the lowest arrangement that was found for it, with no symmetry number or entropy of conformers, so values are for one bond. Changes of conformer and of hydrogen bonds, the moves of protons away from an intermediate's centre or within the reactants' and products' complexes, and a metal's uptake of water are all taken to be fast.", "barriers_and_rates": "The barrier is the largest rise in free energy along the path, from the separate reactants, their complex, or any intermediate that is reached before that rise's top. B3LYP-D4, with estimated thermal terms, judges which minima off the path are so reached. But where such a minimum seemed deep enough to raise the barrier, and its way in lay within about 30 kJ/mol of that top, ωB97M-V at 25 °C settles it for all methods. Every method's barrier is along the path that is lowest by ωB97M-V, which needn't be its own lowest. Rates are Eyring's, with no tunnelling or recrossing. The continuum is that of pure water at 25 °C at every temperature, which is a rough stand-in for a hot or concentrated bath, and its own entropy is counted in the energy. Bringing molecules together costs a gas's entropy here, so a barrier from the separate reactants probably grows too fast with temperature, by roughly 15 kJ/mol in 100 K, and these rates give no reliable activation energy."}, "known_errors": "These calculations missed their check against measurements, in every method. On 31 measured rates of molecules in water, ωB97M-V's barriers are 13 kJ/mol (17%) off on average, which is over a hundredfold in rate. It orders 49 of 53 clearly different pairs of molecules' rates rightly, but its differences are about as far off as the measured ones are large. Against 19 etch rates of Si, Ge and their compounds, each taken as one site's barrier, it's 27 kJ/mol (30%) off, and orders only 16 of 21 clear pairs rightly, so it doesn't predict selectivities. Its 22 activation energies are 30 kJ/mol (51%) too low on average. No molecule tested an oxidation, fluoride's attack on Si, or any bond of Si or Ge but Si–O, and nothing tested HfO₂, ZrO₂, a low-k film or any III–V compound but AlN. For bonds of Ge, ωB97M-V rightly makes SiGe slower than Si in TMAH, but with a barrier 40 kJ/mol (46%) too high. That of Ge in H₂O₂ is 57 (83%) too high, which wrongly makes it slower than Si there, though it really etches far faster. In our oxidations by peroxides, ωB97M-V is on average 14 kJ/mol (about 12% of the barrier) above CCSD(T) at 100 highest saddles whose O–O is over 1.7 Å, by up to 49, but on average level with it at 292 shorter ones. So a barrier with a long O–O is probably too high, and its choice between two mechanisms with unlike O–O lengths is unreliable. The products' complex is the lowest oxidised form that was found, which may lie further steps beyond the last saddle. In our own tests, three new searches in place of the one, with an earlier and less thorough way of following them up, moved 102 barriers by 4 kJ/mol (6%) on average, 13 of them by over 10, and by at most 26. Converging and vibrating the structures again in a triple-zeta basis on every atom moved 21 smaller cases' barriers by 1.2 kJ/mol (1.4%) on average, and by at most 4. The forces leave out the grid's response. Adding it, on a finer grid, moved 34 structures' free energies by 0.3 kJ/mol on average (0.4% of a typical barrier), and by at most 3.", "separate_reactants": {"about": "The zero of every level is the cluster alone at 1 mol/L, and the etchant together with its waters at 1 mol/L, each in the continuum. That leaves out the coming together of HSO₅⁻ and H₃O⁺ from a dilute bath, whose free energy is +20 kJ/mol by ωB97M-V at 1 mol/L, from three waters round each.", "cluster": {"centre": "Ge2", "centre's_charge": 0.33, "centre's_neighbours": [{"atoms": "Ge2–Si5", "group": "SiH₃, which leaves", "length_ang": 2.404, "bond_order": 0.96, "charge": 0.42}, {"atoms": "Ge2–O1", "group": "OH", "length_ang": 1.852, "bond_order": 0.73, "charge": -0.89, "hydrogen_bonds_accepted": 0, "angle_from_the_leaving_atom": 107}, {"atoms": "Ge2–Si3", "group": "SiH₃", "length_ang": 2.396, "bond_order": 0.97, "charge": 0.44, "angle_from_the_leaving_atom": 113}, {"atoms": "Ge2–Si4", "group": "SiH₃", "length_ang": 2.404, "bond_order": 0.96, "charge": 0.42, "angle_from_the_leaving_atom": 113}], "highest_filled_eV": -9.252, "lowest_empty_eV": 0.746}, "etchant_with_its_waters": {"molecules": "HSO₅⁻ + H₃O⁺ + 2 H₂O", "highest_filled_eV": -10.793}}, "mechanism": "oxidation in one step", "lowest_path_found": [{"point": "the reactants' complex", "molecules": "HSO₅⁻ + GeSi₃H₁₁O⁺ + 3 H₂O", "free_energy_at_25_C_kJ_per_mol": {"ωB97M-V": 7.9, "PBE0-D3(BJ)": 8.7, "r²SCAN-D4": 10.9, "LC-ωPBE-D3(BJ)": 8.1, "ωB97M-V in C-PCM": 2.7}, "energy_without_thermal_terms_by_ωB97M-V_kJ_per_mol": -49.4, "centre": "Ge2", "centre's_charge": 0.27, "centre's_neighbours": [{"atoms": "Ge2–Si5", "group": "SiH₃, which leaves", "length_ang": 2.403, "bond_order": 0.97, "charge": 0.46}, {"atoms": "Ge2–O1", "group": "OH₂", "length_ang": 1.932, "bond_order": 0.59, "charge": -0.68, "hydrogen_bonds_accepted": 0, "angle_from_the_leaving_atom": 102}, {"atoms": "Ge2–Si3", "group": "SiH₃", "length_ang": 2.407, "bond_order": 0.96, "charge": 0.46, "angle_from_the_leaving_atom": 116}, {"atoms": "Ge2–Si4", "group": "SiH₃", "length_ang": 2.401, "bond_order": 0.97, "charge": 0.47, "angle_from_the_leaving_atom": 115}]}, {"point": "saddle 1", "what": "Between the two ends of its descents, Ge2–O6 forms, Si5–O6 forms, Ge2–Si5 breaks, O6–O7 breaks, H27 moves from O12 to O11 and H28 moves from O6 to O12.", "unstable_mode_per_cm": "367i", "that_mode_mostly_changes": ["O6–O7", "Ge2–O6", "Si5–O6"], "free_energy_at_25_C_kJ_per_mol": {"ωB97M-V": 77.3, "PBE0-D3(BJ)": 67.5, "r²SCAN-D4": 48.3, "LC-ωPBE-D3(BJ)": 93.5, "ωB97M-V in C-PCM": 83.3}, "energy_without_thermal_terms_by_ωB97M-V_kJ_per_mol": 19.9, "centre": "Ge2", "centre's_charge": 0.19, "centre's_neighbours": [{"atoms": "Ge2–Si5", "group": "SiH₃(O), which leaves", "length_ang": 2.468, "bond_order": 0.75, "charge": 0.69}, {"atoms": "Ge2–O1", "group": "OH₂", "length_ang": 1.982, "bond_order": 0.52, "charge": -0.68, "hydrogen_bonds_accepted": 0, "angle_from_the_leaving_atom": 124}, {"atoms": "Ge2–Si3", "group": "SiH₃", "length_ang": 2.408, "bond_order": 0.97, "charge": 0.45, "angle_from_the_leaving_atom": 109}, {"atoms": "Ge2–Si4", "group": "SiH₃", "length_ang": 2.408, "bond_order": 0.98, "charge": 0.45, "angle_from_the_leaving_atom": 114}, {"atoms": "Ge2–O6", "group": "O(O)(Si)", "length_ang": 2.746, "bond_order": 0.12, "charge": -0.53, "hydrogen_bonds_accepted": 1, "angle_from_the_leaving_atom": 41}], "other_changing_bonds": [{"atoms": "Si5–O6", "length_ang": 1.826, "bond_order": 0.41}, {"atoms": "O6–O7", "length_ang": 1.573, "bond_order": 0.83}, {"atoms": "O6–H28", "length_ang": 1.561, "bond_order": 0.17}, {"atoms": "O12–H28", "length_ang": 1.028, "bond_order": 0.65}]}, {"point": "the products' complex", "molecules": "GeSi₃H₁₀O₂ + HSO₄⁻ + H₃O⁺ + 2 H₂O", "free_energy_at_25_C_kJ_per_mol": {"ωB97M-V": -439.1, "PBE0-D3(BJ)": -424.4, "r²SCAN-D4": -426.8, "LC-ωPBE-D3(BJ)": -439.1, "ωB97M-V in C-PCM": -434.1}, "energy_without_thermal_terms_by_ωB97M-V_kJ_per_mol": -506.5, "centre": "Ge2", "centre's_charge": 0.82, "centre's_neighbours": [{"atoms": "Ge2–Si5", "group": "SiH₃(O), which leaves", "length_ang": 3.205, "bond_order": 0, "charge": 1.0}, {"atoms": "Ge2–O1", "group": "OH", "length_ang": 1.825, "bond_order": 0.75, "charge": -0.81, "hydrogen_bonds_accepted": 1}, {"atoms": "Ge2–Si3", "group": "SiH₃", "length_ang": 2.407, "bond_order": 0.94, "charge": 0.44}, {"atoms": "Ge2–Si4", "group": "SiH₃", "length_ang": 2.403, "bond_order": 0.94, "charge": 0.45}, {"atoms": "Ge2–O6", "group": "O(Si)", "length_ang": 1.854, "bond_order": 0.66, "charge": -0.94, "hydrogen_bonds_accepted": 1}]}], "barrier": {"at_25_C_kJ_per_mol": {"ωB97M-V": 77.3, "PBE0-D3(BJ)": 67.5, "r²SCAN-D4": 48.3, "LC-ωPBE-D3(BJ)": 93.5, "ωB97M-V in C-PCM": 83.3}, "range_over_the_methods_kJ_per_mol": 45.2, "that_range_as_percent_of_ωB97M-V's_barrier": 58, "by_ωB97M-V_it_runs": "from the separate reactants to saddle 1", "its_parts_by_ωB97M-V_kJ_per_mol": {"energy_in_a_vacuum": 26.7, "the_continuum": -6.8, "zero_point_energy": 2.1, "thermal_enthalpy": -0.2, "minus_T_times_entropy": 55.5}, "the_same_rise_by_the_structures'_B3LYP-D4_kJ_per_mol": 63.1}, "rates": [{"celsius": 25, "barrier_by_ωB97M-V_kJ_per_mol": 77.3, "log10_of_the_rate_per_second_with_1_mol_per_L_of_etchant_with_its_parts_together": {"ωB97M-V": -0.7, "PBE0-D3(BJ)": 1.0, "r²SCAN-D4": 4.3, "LC-ωPBE-D3(BJ)": -3.6, "ωB97M-V in C-PCM": -1.8}}, {"celsius": 80, "barrier_by_ωB97M-V_kJ_per_mol": 88.0, "log10_of_the_rate_per_second_with_1_mol_per_L_of_etchant_with_its_parts_together": {"ωB97M-V": -0.2, "PBE0-D3(BJ)": 1.3, "r²SCAN-D4": 4.1, "LC-ωPBE-D3(BJ)": -2.6, "ωB97M-V in C-PCM": -1.0}}, {"celsius": 130, "barrier_by_ωB97M-V_kJ_per_mol": 97.8, "log10_of_the_rate_per_second_with_1_mol_per_L_of_etchant_with_its_parts_together": {"ωB97M-V": 0.3, "PBE0-D3(BJ)": 1.5, "r²SCAN-D4": 4.0, "LC-ωPBE-D3(BJ)": -1.9, "ωB97M-V in C-PCM": -0.5}}], "net_reaction": {"about": "That bond's reaction with the neutral reagent, between separate molecules in the continuum with no explicit water, each at 1 mol/L but for water, which is pure. The path's own products may differ from these, as by taking up water. Against eight measured equilibria, ωB97M-V's net reactions are 28 kJ/mol (109%) too favourable for the four in which HF replaces a borate's OH, and 6 (47%) off on average for the rest.", "smiles": "O=S(=O)(O)OO + [OH][Ge]([SiH3])([SiH3])[SiH3] >> O=S(=O)(O)O + [OH][Ge]([SiH3])([SiH3])[O][SiH3]", "free_energy_at_25_C_kJ_per_mol": {"ωB97M-V": -462.9, "PBE0-D3(BJ)": -439.7, "r²SCAN-D4": -445.2, "LC-ωPBE-D3(BJ)": -458.7, "CCSD(T)": -466.7, "ωB97M-V in C-PCM": -462.1}, "energy_without_thermal_terms_by_ωB97M-V_kJ_per_mol": -467.5}, "other_saddles_or_held_points": {"about": "These are the structures' own B3LYP-D4 energies, with no thermal terms, above the reactants' complex. None is on the paths above.", "list": [{"between": ["an adduct", "a side reaction's product"], "is_a_saddle": true, "energy_kJ_per_mol": 26.2, "changing_bonds_ang": ["O–Ge 2.34", "Ge–O 2.12", "O–H 1.21", "O–H 1.21"]}, {"between": ["the reactants' complex", "an adduct"], "is_a_saddle": true, "energy_kJ_per_mol": 27.3, "changing_bonds_ang": ["Ge–O 3.10"]}, {"between": ["the reactants' complex", "an adduct"], "is_a_saddle": false, "energy_kJ_per_mol": 39.7, "changing_bonds_ang": ["Ge–O 3.46"]}, {"between": ["the reactants' complex", "an intermediate with the bond whole"], "is_a_saddle": true, "energy_kJ_per_mol": 74.8, "changing_bonds_ang": ["Si–O 1.93", "O–H 1.56", "O–H 1.17", "O–H 1.03", "O–H 1.26"]}, {"between": ["the products' complex", "a side reaction's product"], "is_a_saddle": true, "energy_kJ_per_mol": 76.4, "changing_bonds_ang": ["O–Ge 2.08", "Ge–Si 2.45", "Ge–O 2.78", "Ge–H 2.40", "Si–H 1.57", "O–O 1.57", "O–H 1.57"]}, {"between": ["the products' complex", "an adduct"], "is_a_saddle": true, "energy_kJ_per_mol": 85.8, "changing_bonds_ang": ["Ge–Si 2.52", "Ge–O 2.57", "Si–O 2.11", "O–O 1.70", "O–H 1.02"]}, {"between": ["the reactants' complex", "an intermediate with the bond whole"], "is_a_saddle": true, "energy_kJ_per_mol": 89.1, "changing_bonds_ang": ["Si–O 1.89", "O–H 2.30"]}]}, "starts_in_the_search": 8095, "series": ["Ge–SiH₃, with OH or SiH₃ on the centre, in which what changes is the number of SiH₃ groups on the centre", "Ge(OH)–SiH₃, with SiH₃ or GeH₃ on the centre, in which what changes is the number of GeH₃ groups on the centre", "M(OH) with three M′H₃ groups, one of which leaves, in which what changes is the elements M and M′", "Ge(SiH₃)₂(OH)–SiH₃ with each etchant"], "structures_ang": {"the separate cluster": ["O 1.787 0.954 -0.810", "Ge 0.280 0.121 -0.129", "Si 0.754 -2.191 -0.544", "Si 0.159 0.656 2.212", "Si -1.613 0.937 -1.366", "H 1.730 1.917 -0.717", "H 2.006 -2.586 0.151", "H -0.370 -3.017 -0.034", "H 0.911 -2.425 -2.002", "H 1.381 0.179 2.909", "H 0.044 2.127 2.390", "H -1.032 0.000 2.812", "H -1.741 2.407 -1.185", "H -2.851 0.278 -0.875", "H -1.443 0.642 -2.812"], "the reactants' complex": ["O -1.026 -0.101 0.718", "Ge -1.103 -1.681 -0.391", "Si 1.141 -2.482 -0.736", "Si -2.424 -3.092 1.033", "Si -2.248 -0.883 -2.347", "O 1.249 1.222 -1.868", "O 1.691 0.603 -0.648", "S 3.035 1.364 -0.042", "O 3.154 0.609 1.198", "O 2.671 2.763 0.131", "O 4.101 1.152 -0.996", "O -0.919 2.130 -0.580", "O 0.291 3.722 1.168", "O 0.792 -0.089 2.505", "H -1.010 0.785 0.219", "H 1.736 -1.928 -1.972", "H 1.979 -2.198 0.450", "H 0.995 -3.954 -0.889", "H -1.705 -3.310 2.312", "H -2.632 -4.391 0.346", "H -3.732 -2.443 1.296", "H -2.685 -2.080 -3.108", "H -3.428 -0.085 -1.934", "H -1.338 -0.059 -3.177", "H 0.406 1.650 -1.548", "H 1.650 0.173 2.102", "H -1.737 2.489 -0.958", "H -0.572 2.801 0.076", "H 0.149 3.420 2.078", "H 1.189 3.402 0.928", "H 0.616 0.572 3.192", "H -0.289 -0.081 1.441"], "saddle 1": ["O -1.603 -0.013 0.371", "Ge -0.614 -1.198 -0.872", "Si -1.475 -3.267 0.009", "Si -1.623 -0.567 -2.965", "Si 1.848 -1.341 -0.966", "O 1.592 0.119 0.099", "O 2.927 0.707 0.688", "S 2.644 1.313 2.161", "O 2.017 0.263 2.955", "O 3.984 1.671 2.580", "O 1.753 2.465 1.966", "O 0.805 2.471 -0.474", "O -1.782 2.522 -0.510", "O -0.715 -0.062 2.767", "H -1.708 0.933 0.080", "H -1.233 -3.295 1.475", "H -2.935 -3.371 -0.242", "H -0.785 -4.418 -0.624", "H -1.518 0.905 -3.131", "H -3.053 -0.965 -3.021", "H -0.879 -1.241 -4.059", "H 2.562 -2.152 0.056", "H 1.407 -2.490 -1.906", "H 2.751 -0.647 -1.927", "H -0.208 2.559 -0.514", "H -0.921 -0.921 3.169", "H 1.098 2.743 0.446", "H 1.028 1.468 -0.449", "H -2.209 3.177 0.067", "H -2.195 2.622 -1.385", "H 0.265 0.027 2.826", "H -1.227 -0.016 1.328"], "the products' complex": ["O 1.207 -1.334 0.209", "Ge 1.511 0.204 1.143", "Si 1.254 -0.452 3.445", "Si 3.397 1.366 0.211", "Si -1.221 1.835 1.529", "O 0.071 1.264 0.654", "O -2.525 -0.997 -0.307", "S -2.071 -2.365 -0.583", "O -3.094 -3.372 -0.367", "O -0.968 -2.704 0.507", "O -1.419 -2.466 -1.896", "O -0.129 1.345 -1.966", "O -2.595 0.886 -2.251", "O 0.789 -0.997 -2.488", "H 1.305 -1.224 -0.765", "H 0.934 0.754 4.244", "H 0.159 -1.447 3.532", "H 2.537 -1.044 3.891", "H 4.625 0.569 0.442", "H 3.152 1.540 -1.241", "H 3.500 2.684 0.883", "H -0.824 3.046 2.288", "H -1.676 0.797 2.486", "H -2.298 2.176 0.574", "H 0.292 0.457 -2.251", "H -0.010 -1.577 -2.406", "H -1.153 1.230 -2.129", "H -0.022 1.382 -0.963", "H -2.674 0.189 -1.552", "H -3.160 1.618 -1.956", "H 1.235 -1.234 -3.316", "H -0.129 -2.131 0.400"]}, "run_times": ["search by a learned potential (OrbMol-v2) plus a model of solvation (32 atoms): 636 s on 32 vCPUs (AMD EPYC).", "convergence of saddles, with the descents to their ends, by B3LYP-D4 in C-PCM water, in PySCF, 12 runs (32 atoms): 156 to 3,756 s each on 16 vCPUs (AMD EPYC, Intel Xeon).", "relaxation of the lowest candidates by B3LYP-D4 in C-PCM water, in PySCF, 3 runs (32 atoms): 648 to 885 s each on 16 vCPUs (AMD EPYC).", "vibrations by B3LYP-D4 in C-PCM water, in PySCF, 4 runs (32 atoms): 1,121 to 2,114 s each on 32 vCPUs (AMD EPYC, Intel Xeon).", "def2-TZVPD single points in PySCF, in four functionals in SMD water, and in ωB97M-V also in C-PCM and a vacuum, 7 runs (32 atoms): 1,036 to 1,767 s each on 8 vCPUs (Intel Xeon).", "search by a learned potential (OrbMol-v2) plus a model of solvation, 3 runs (15 to 17 atoms): 30 to 750 s each on 16 vCPUs (AMD EPYC).", "relaxation of the lowest candidates by B3LYP-D4 in C-PCM water, in PySCF, 3 runs (7 to 15 atoms): 51 to 122 s each on 4 vCPUs (AMD EPYC).", "vibrations by B3LYP-D4 in C-PCM water, in PySCF, 3 runs (15 to 17 atoms): 193 to 281 s each on 16 vCPUs (AMD EPYC).", "relaxation of the lowest candidates by B3LYP-D4 in C-PCM water, in PySCF, 2 runs (16 to 17 atoms): 183 to 199 s each on 8 vCPUs (AMD EPYC).", "search by a learned potential (OrbMol-v2) plus a model of solvation, 2 runs (7 to 8 atoms): 141 to 193 s each on 4 vCPUs (AMD EPYC).", "vibrations by B3LYP-D4 in C-PCM water, in PySCF, 2 runs (7 to 8 atoms): 86 to 151 s each on 4 vCPUs (AMD EPYC).", "def2-TZVPD single points in PySCF, in four functionals in SMD water, and in ωB97M-V also in C-PCM and a vacuum, 5 runs (7 to 17 atoms): 83 to 347 s each on 4 vCPUs (AMD EPYC)."]}